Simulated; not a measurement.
{"formula": "BaAg2SiSeS3", "space_group": "P1", "property": "piezoelectric response", "method": {"name": "r²SCAN, from the Berry phases and stresses of strained cells, the Born charges and the vibrations at Γ, at 0 K", "program": "dft", "known_error": "In our tests of r²SCAN on three crystals like wurtzite, d₃₃ was 2 to 20% from the measured one, and a soft crystal's coefficients, or those whose electrons' and atoms' parts largely cancel, can be much further off."}, "notes": ["The coefficients are the independent ones of one domain, in Voigt's notation, with x along a and y in the plane of a and b. e is for a held strain, and d for a free crystal. Both change sign in the inverted crystal.", "The remaining notes are on the crystal's structure and ground state.", "r²SCAN puts Cu's and Ag's filled d levels too high, so such a compound's gap is typically 0.6 to 1.1 eV too narrow, and can close."], "structure": {"cell": {"a": 6.281, "b": 6.321, "c": 6.324, "alpha": 112.42, "beta": 115.09, "gamma": 100.22}, "sites": [["Ag", "1a", 0, 0, 0], ["Ag", "1a", 0.4065, 0.3794, 0.0031], ["Ba", "1a", 0.1975, 0.6912, 0.4895], ["Si", "1a", 0.7175, 0.2086, 0.5144], ["Se", "1a", 0.3735, 0.8588, 0.1276], ["S", "1a", 0.0491, 0.1761, 0.514], ["S", "1a", 0.6756, 0.5319, 0.5027], ["S", "1a", 0.7337, 0.2253, 0.8648]], "relaxed_in": "r²SCAN", "starting_structure": "a calculated one from the Open Quantum Materials Database"}, "values": {"largest_longitudinal_e_C_per_m2": 0.2, "largest_longitudinal_d_pC_per_N": 4.7, "largest_shear_d_pC_per_N": 13.1, "size_of_hydrostatic_d_pC_per_N": 2.3, "largest_longitudinal_g_mV_m_per_N": 43.4, "largest_thickness_coupling_k2_percent": 0.6, "largest_shear_thickness_coupling_k2_percent": 1.4, "largest_clamped_film_e31f_C_per_m2": 0.33, "largest_harvesting_figure_GPa": 0.85, "e_C_per_m2": {"e11": 0.16, "e12": -0.03, "e13": 0.12, "e14": 0.04, "e15": 0.01, "e16": 0.01, "e21": -0.1, "e22": 0.1, "e23": 0.07, "e24": -0.07, "e25": -0.02, "e26": -0.01, "e31": -0.2, "e32": 0.13, "e33": 0.1, "e34": 0.02, "e35": -0.02, "e36": -0.09}, "d_pC_per_N": {"d11": 3.3, "d12": -2.8, "d13": 1.8, "d14": 2.8, "d15": -1.1, "d16": 0.2, "d21": -3.4, "d22": 2.4, "d23": 1.0, "d24": -3.2, "d25": -1.0, "d26": -0.6, "d31": -6.3, "d32": 3.9, "d33": 2.7, "d34": 3.0, "d35": -3.0, "d36": -6.3}}, "ground_state": {"method": "r²SCAN", "program": "dft", "energy_above_hull_meV_per_atom": 6, "magnetic_order": "none"}, "notes_on_the_results": {"notes": ["Elastic constants, with the atoms free and no field: C₁₁ = 68.6, C₁₂ = 33.9, C₁₃ = 32.0, C₂₂ = 64.4, C₂₃ = 33.0, C₃₃ = 82.0, C₄₄ = 18.4, C₅₅ = 17.3 and C₆₆ = 20.0 GPa, among others.", "The longitudinal e is largest in size along (x, y, z) = (−0.95, 0.00, 0.32), at −0.20 C/m². Of that, +0.24 comes from the electrons with the atoms held, and −0.44 from the atoms' shifts.", "A plate's most nearly longitudinal thickness vibration has a coupling k² of up to 0.6%, with the plate's normal along (x, y, z) = (−0.92, −0.04, 0.39). Along it, the static permittivity with the cell held is 12.2, and the stiffness against stretching is 57 GPa. A shear thickness vibration's k² is up to 1.4%, with the normal along (x, y, z) = (0.35, 0.55, 0.75). Its motion is along (x, y, z) = (0.91, −0.28, −0.30), with an e of 0.14 C/m² in size and a stiffness at zero field of 12.8 GPa. The static permittivity along that normal is 12.7.", "In a film that its substrate holds in the plane, the transverse coefficient e₃₁,f, which is the charge on its faces for a stretch in the plane, is up to 0.33 C/m² in size, with the film's normal along (x, y, z) = (−0.19, 0.49, 0.85). With that normal, e₃₁,f is −0.33 C/m² for a stretch along (x, y, z) = (0.98, 0.16, 0.13), against +0.10 for one across that. Of the −0.33, +0.09 comes from the electrons with the atoms held, and −0.42 from the atoms' shifts. The harvesting figure e₃₁,f²/ε is up to 0.85 GPa, with the normal along (x, y, z) = (−0.18, 0.48, 0.86), where the film's relative permittivity is 14.7.", "In size, the largest longitudinal d is 4.7 pC/N, along (x, y, z) = (−0.94, 0.05, 0.33). The largest voltage coefficient g of a plate with electrodes on its faces, which is d over the free crystal's permittivity, both along its normal, is 43.4 mV m/N, along (x, y, z) = (−0.96, 0.00, 0.29). The largest shear coefficient of any cut is 13.1 pC/N in size, with the field along (x, y, z) = (−0.26, 0.30, 0.92), and the shear in the plane normal to the field. The hydrostatic coefficient, which is the polarisation that an equal pressure on all sides gives, is 2.3 pC/N in size."]}, "run_times": {"this_property": ["r²SCAN DFPT Γ-point phonons, permittivity and Born charges with their ground state (8 atoms, 96 k-points, further k-points of its own for the field's response): 66 s on 16 vCPUs (Intel Xeon).", "r²SCAN single point with Berry-phase polarisation, 13 runs (8 atoms, 6×6×6 k-mesh): 8 to 27 s each on 16 vCPUs, summing to 3.0 min.", "Together these used 65 vCPU-minutes."]}}